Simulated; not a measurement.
{"series": "Capture at the levels of C_N–S_N in wurtzite AlN", "what_changes": "the charge", "about": "These values are gathered from the members' own records, and the series may have further members that aren't given here. A pair of members is compared in the methods that have both. The methods disagree on it if two put it in opposite orders, each by more than any stated margin, and it's otherwise too close to tell if one is within that margin. Signs are counted likewise. A percentage is null where the mean size is within the margin. Agreement between methods doesn't show that they're right.", "quantities": [{"quantity": "the level above the valence band, in eV", "methods_and_checks": ["DFT, in supercells of 120 to 224 sites, with the screened hybrid HSE06, r²SCAN with 1/ε∞ of exact exchange (DD-r²SCAN), the middle-range hybrid HISS and plain r²SCAN. Each has its own band edges and its own curves, along the line between the two charges' minima. A small v is a vacancy. HSE06's levels passed their lab check, missing 55 measured ones, mostly in Si, Ge and GaN, by 0.13 eV on average (10% of the gap), while HISS's and r²SCAN's failed it. HSE06's differences within a host missed by 0.14 eV, nearly their own mean size, its only three in oxides were about 0.4 eV too shallow, and no gate oxide or silicon nitride was checked."], "members": [{"member": "(+2/+1)", "note": "Its own record has further notes. It's outside the gap in r²SCAN.", "HSE06": 0.41, "DD-r²SCAN": 0.69, "HISS": 0.72, "r²SCAN": -0.28}, {"member": "(+1/0)", "note": "Its own record has further notes.", "HSE06": 1.29, "DD-r²SCAN": 1.84, "HISS": 1.77, "r²SCAN": 0.83}], "agreement": {"margin": 0.03, "all methods": {"on_each_pair's_order": {"disagree": 0}}, "DD-r²SCAN against HSE06": {"on_each_member's_sign": {"disagree": 0}, "on_each_pair's_order": {"disagree": 0}, "mean_difference": 0.415, "mean_absolute_difference_as_percent_of_the_mean_size": 48.8, "mean_absolute_difference_in_changes_between_members_as_percent_of_their_mean_size": 30.7}, "HISS against HSE06": {"on_each_member's_sign": {"disagree": 0}, "on_each_pair's_order": {"disagree": 0}, "mean_difference": 0.395, "mean_absolute_difference_as_percent_of_the_mean_size": 46.5, "mean_absolute_difference_in_changes_between_members_as_percent_of_their_mean_size": 19.3}, "r²SCAN against HSE06": {"on_each_pair's_order": {"disagree": 0}, "mean_difference": -0.575, "mean_absolute_difference_as_percent_of_the_mean_size": 67.6, "mean_absolute_difference_in_changes_between_members_as_percent_of_their_mean_size": 26.1}}}, {"quantity": "the mean of the two charges' relaxation energies, in eV", "methods_and_checks": ["DFT, in supercells of 120 to 224 sites, with the screened hybrid HSE06, r²SCAN with 1/ε∞ of exact exchange (DD-r²SCAN), the middle-range hybrid HISS and plain r²SCAN. Each has its own band edges and its own curves, along the line between the two charges' minima. A small v is a vacancy. These missed their lab check: 20 in HSE06, mostly in GaN, were too large by 0.17 eV on average (53% of their mean), as an offset and not a factor, though changes within a host were good to 28%."], "members": [{"member": "(+2/+1)", "note": "Its own record has further notes. In r²SCAN the relaxation energy of C_N–S_N(+2) is from a calculated point that the curves leave out, where the carrier has partly spread.", "HSE06": 1.76, "DD-r²SCAN": 1.86, "HISS": 2.14}, {"member": "(+1/0)", "note": "Its own record has further notes.", "HSE06": 0.79, "DD-r²SCAN": 0.84, "HISS": 0.87, "r²SCAN": 0.73}]}, {"quantity": "the classical barrier to capturing a hole, in eV, where the level is in the gap and the curves give one under 2.5", "methods_and_checks": ["DFT, in supercells of 120 to 224 sites, with the screened hybrid HSE06, r²SCAN with 1/ε∞ of exact exchange (DD-r²SCAN), the middle-range hybrid HISS and plain r²SCAN. Each has its own band edges and its own curves, along the line between the two charges' minima. A small v is a vacancy. These missed their lab check: half of 16 in HSE06 were 0.12 to 2.3 eV where the measured activation energy is under 0.09, so a high one doesn't show that the real capture is slow."], "members": [{"member": "(+2/+1)", "note": "Its own record has further notes.", "HSE06": 0.19, "DD-r²SCAN": 0.08, "HISS": 0.11}, {"member": "(+1/0)", "note": "Its own record has further notes. DD-r²SCAN's, HISS's and r²SCAN's rest on an extended curve.", "HSE06": 0.1, "DD-r²SCAN": 0.37, "HISS": 0.27, "r²SCAN": 0.01}], "agreement": {"margin": 0.03, "all methods": {"on_each_member's_sign": {"disagree": 0}, "on_each_pair's_order": {"agree": 0}}, "DD-r²SCAN against HSE06": {"on_each_member's_sign": {"disagree": 0}, "on_each_pair's_order": {"agree": 0}, "mean_difference": 0.08, "mean_absolute_difference_as_percent_of_the_mean_size": 131.0, "mean_absolute_difference_in_changes_between_members_as_percent_of_their_mean_size": 422.2}, "HISS against HSE06": {"on_each_member's_sign": {"disagree": 0}, "on_each_pair's_order": {"agree": 0}, "mean_difference": 0.045, "mean_absolute_difference_as_percent_of_the_mean_size": 86.2, "mean_absolute_difference_in_changes_between_members_as_percent_of_their_mean_size": 277.8}}}]}